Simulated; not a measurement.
{"formula": "In3PaSn2Te6", "space_group": "C2/m", "property": "orbital make-up of the electronic states", "method": {"name": "r²SCAN+rVV10, with Löwdin's projections of the states", "program": "our DFT code", "known_error": "In our tests on 61 crystals, our DFT code and VASP agreed within 0.05 eV on a centre and 1 point on a share nine times in ten, but another choice of orbitals often changes a share by 10 to 60% of itself, and typically moves a centre by 0.1 eV, or by 0.3 for an early metal's d and 0.7 for a metal's p."}, "notes": ["Our DFT code projects the states on free atoms' orbitals, made orthogonal by Löwdin's method, and our own script averages over energy, so counts and shares are approximate.", "A shell's centre is the mean energy of the middle 80% of its filled states, over all its element's atoms, and its marks are the means around their 10% and 90% points. Its count includes its share of the bonds, so a formally empty shell has one too.", "In reality the 5f states of Pa are much changed by spin–orbit coupling and by correlation, which are left out, so their figures are only a rough guide.", "The shares of the highest filled and the lowest empty state are means over any states that are degenerate with them. Those within 0.3 eV can differ, since a flatter band nearby can outweigh that state.", "The rest of the states lies in shells that aren't named, such as most elements' outer s, or in no orbital, as between the atoms. Most metals' empty p shells aren't projected on, so their neighbours' counts and shares take in part of that weight.", "The d shell of Pa is wide enough to take in part of the neighbours' states, so its weight in the filled states can be too high.", "These states are calculated without spin–orbit coupling, which would split In 5p, Sn 5p and Te 5p.", "The remaining notes are on the crystal's structure and ground state.", "Few compounds of Pa have been made, so a missing competing phase is likelier than usual.", "With spin–orbit coupling a gap in r²SCAN+rVV10 is usually too narrow, so it needn't be nearer the real one than the gap without."], "caution": "The crystal's structure or ground state is in some doubt; see the notes after the results.", "values": {"filled_shells": {"In 5s": {"electrons_per_atom": 1.8, "centre_eV": -3.65, "lower_mark_eV": -5.9, "upper_mark_eV": -0.6}, "In 5p": {"electrons_per_atom": 1.2, "centre_eV": null, "lower_mark_eV": null, "upper_mark_eV": -1.5}, "Pa 6d": {"electrons_per_atom": 2.9, "centre_eV": null, "lower_mark_eV": null, "upper_mark_eV": -0.6}, "Pa 5f": {"electrons_per_atom": 1.6, "centre_eV": -1.38, "lower_mark_eV": -3.4, "upper_mark_eV": -0.3}, "Sn 5s": {"electrons_per_atom": 1.9, "centre_eV": -6.14, "lower_mark_eV": -9.0, "upper_mark_eV": -1.0}, "Sn 5p": {"electrons_per_atom": 1.9, "centre_eV": null, "lower_mark_eV": null, "upper_mark_eV": -1.6}, "Te 5s": {"electrons_per_atom": 1.7, "centre_eV": -11.28, "lower_mark_eV": -11.9, "upper_mark_eV": -8.5}, "Te 5p": {"electrons_per_atom": 4.2, "centre_eV": -2.81, "lower_mark_eV": -5.3, "upper_mark_eV": -1.2}}, "shares_within_0.3_eV_of_the_valence_band_top_percent": {"Pa 5f": 35, "Te 5p": 26, "In 5s": 25, "Pa 6d": 5, "Te 5s": 3, "In 5p": 2, "Sn 5s": 2, "Sn 5p": 1, "the rest": 1}, "shares_within_0.3_eV_of_the_conduction_band_bottom_percent": {"Pa 5f": 89, "Te 5p": 3, "Sn 5p": 3, "In 5p": 3, "the rest": 1}, "shares_of_the_highest_filled_state_percent": {"Pa 5f": 58, "In 5s": 19, "Te 5p": 18, "Te 5s": 4, "In 5p": 1, "Sn 5p": 1}, "shares_of_the_lowest_empty_state_percent": {"Pa 5f": 91, "Sn 5p": 3, "In 5p": 2, "Te 5p": 1, "Te 5s": 1, "Pa 6d": 1, "the rest": 1}}, "structure": {"cell": {"a": 7.804, "b": 13.425, "c": 8.104, "beta": 108.41}, "sites": [["In", "2a", 0, 0, 0], ["In", "4g", 0, 0.3316, 0], ["Pa", "2d", 0, 0.5, 0.5], ["Sn", "4h", 0, 0.1668, 0.5], ["Te", "4i", 0.2615, 0, 0.7323], ["Te", "8j", 0.233, 0.3411, 0.7246]], "relaxed_in": "r²SCAN+rVV10", "starting_structure": "a calculated one from the Alexandria database"}, "ground_state": {"method": "r²SCAN+rVV10", "program": "our DFT code", "energy_above_hull_meV_per_atom": 64, "magnetic_order": "none"}, "notes_on_the_results": {"notes": ["Part of In 5p lies far down, among the s bands, which pull its lower mark down to −11.4 eV, and can pull its centre too, which comes out at −4.31 eV, so neither is given as a value.", "Part of Pa 6d lies far down, among the s bands, which pull its lower mark down to −11.0 eV, and can pull its centre too, which comes out at −3.62 eV, so neither is given as a value.", "Part of Sn 5p lies far down, among the s bands, which pull its lower mark down to −10.2 eV, and can pull its centre too, which comes out at −3.85 eV, so neither is given as a value.", "Energies are from the valence-band top, and states are counted down to −12 eV, or −17 for In 5s, In 5p, Pa 6d, Sn 5s, Sn 5p, Te 5s and Te 5p. A shell may have gaps between its marks, so its centre is a mean and needn't be a level. Weight in a distant band can pull a mark far out, and the centre too.", "The remaining notes are on the crystal's structure and ground state.", "In r²SCAN+rVV10, a gap as narrow as this crystal's is often half the real one, or less."]}, "run_times": {"this_property": ["Our DFT code, r²SCAN+rVV10 single point with density of states (12 atoms, 100 k-points, 648-point k-mesh for the density of states): 40 s on 16 vCPUs (AMD EPYC)."]}}